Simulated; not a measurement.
{"fragment": "CH4", "formula": "CH4", "face": "Mo(110)", "about": "Part of a network of reactions for the thermal atomic layer deposition of Mo on itself. The slab was cut from the crystal at rev-vdW-DF2's lattice (a = 3.149 Å), and is 6.7 Å thick, with its lowest 50% of atoms held. In rev-vdW-DF2's tests of this slab with Cl, CO and an adatom, a finer k-mesh than the energies' moved an energy of adsorption by up to 0.03 eV (1.5%), a wider cell (where the site was the same) by 0.02 eV (0.8%), and more held layers by 0.02 eV (0.9%), where the percentages are of those energies' mean size. ", "method": "Plane-wave PAW DFT. rev-vdW-DF2 made the structures and vibrations, from starts that learned potentials proposed, and r²SCAN+rVV10, optB88-vdW and RPBE are single points on those structures. optB88-vdW is close kin to rev-vdW-DF2, so their agreement shows little, and RPBE has no dispersion, so it binds large fragments too weakly. A star marks what is adsorbed. Each fragment is alone in its cell on a clean face, where a film that grows is crowded and rough. Energies are electronic, with no zero-point energy unless they say so. The slab is Mo64, with its lowest 32 atoms held, in a cell of 1.12 nm² by 25 Å, with a dipole correction. Its k-mesh is 2×2 shifted for structures and 3×3 for energies, which are extrapolated from a Gaussian smearing of 0.2 eV. Each energy had a search for lower electronic states. rev-vdW-DF2's also tested for a magnet, and the other methods have spin only where it found one. Free molecules and solids were relaxed in rev-vdW-DF2 too, in cells and meshes of their own, and each method has one cutoff for them and the slab. Atoms count as bonded within 1.22 times the sum of their covalent radii plus 0.1 Å, and hollows of different stacking aren't told apart. Wavenumbers are with the slab held still, so by the reduced mass the stretch of a bond to one of its atoms is too low, by up to about half where that atom is much the lighter.", "search": "The learned potential PET-MAD relaxed 32 starts, which were made by docking it at random sites. It then tried 16 changes to the lowest. Another learned potential relaxed 96 more starts. DFT relaxed 5 of the proposed structures.", "known_errors": ["Against 9 binding energies of H, O and small molecules on Ru, Rh and Ir, derived from measurements, the mean absolute error was 0.33 eV (29% of the mean size) in rev-vdW-DF2, 0.49 (43%) in r²SCAN+rVV10, 0.33 (29%) in optB88-vdW and 0.29 (25%) in RPBE. In rev-vdW-DF2, all of them were too strong. RPBE's error is mostly that of NH₃ and two alkanes, which it binds too weakly or not at all. In rev-vdW-DF2, 7 differences between them of over 0.2 eV (0.61 on average) were 25% off, and 100% had the right sign. So rev-vdW-DF2 missed our pass mark (0.2 eV and 25%, with differences under 50% off and 85% right in sign). Trends between faces are barely tested. No measured case had a halogen, a precursor or a large ligand, or was on Mo or a compound.", "A random 75 early fragments were searched again, about three times as hard and from another seed. In rev-vdW-DF2 that found a state over 0.1 eV lower (3% of a mean formation energy) in 6 of them, by at most 0.8 eV. The larger ones among them had had about 50 to 65 starts on PET-MAD, where later ones have 112."], "adsorption_energy_eV": {"reaction": "CH4(g) → CH4*", "rev-vdW-DF2": -0.12, "r²SCAN+rVV10": -0.16, "optB88-vdW": -0.16, "RPBE": 0.08, "range": "0.24 eV, 185% of their mean size (0.04 eV without RPBE)", "signs": "differ, but only by RPBE's"}, "desorption": {"about": "Whole, by detailed balance with an ideal gas, assuming that every collision sticks with no barrier, on 15 sites a nm². It may react sooner. The adsorbate's atoms vibrate harmonically on a rigid slab, with imaginary modes and those under 50 cm⁻¹ raised to that, which understates the entropy of what is loosely bound.", "°C": [200, 300, 400], "rev-vdW-DF2_zero_point_change_on_adsorbing_eV": 0.01, "free_energy_of_adsorption_at_10_Pa_eV": {"rev-vdW-DF2": [0.65, 0.79, 0.93], "r²SCAN+rVV10": [0.61, 0.76, 0.9], "optB88-vdW": [0.61, 0.76, 0.9]}, "log10_rate_constant_per_s": {"rev-vdW-DF2": [11.2, 11.2, 11.2], "r²SCAN+rVV10": [10.8, 10.9, 10.9], "optB88-vdW": [10.8, 10.9, 11.0], "range": [0.4, 0.3, 0.3]}, "unbound_at_this_structure_or_too_weakly_bound_for_a_rate_in": ["RPBE"]}, "in_rev-vdW-DF2": {"bonded": "no bond to the slab", "bonds_to_the_slab_Å": "none, and the nearest contact is 2.92 Å", "own_bonds_Å": {"C1–H2": 1.1, "C1–H3": 1.1, "C1–H4": 1.1, "C1–H5": 1.1}, "bader_charge_e": -0.04, "bader_charges_e": {"C1": -0.01, "H2": -0.0, "H3": 0.01, "H4": -0.03, "H5": 0.0}, "work_function_eV": {"clean": 4.84, "with_it": 4.71}, "largest_move_of_a_slab_atom_Å": 0.01, "wavenumbers_cm-1": "32i 21 50 52 63 100 1271 1280 1288 1489 1499 2912 3002 3049 3056", "structure_Å": "C1 0.00 0.00 3.67; H2 0.87 -0.61 3.38; H3 -0.41 -0.36 4.62; H4 -0.78 -0.08 2.89; H5 0.30 1.05 3.77"}, "run_times": ["a search for a fragment's poses with the learned potential PET-MAD (69 atoms): 57 s on 16 vCPUs (AMD EPYC).", "relaxations with a learned potential, and not DFT (69 atoms): 7 s on one shared H100.", "rev-vdW-DF2 relaxation of a slab, 6 runs (64 to 69 atoms): 29 to 222 s each on 16 vCPUs (AMD EPYC).", "rev-vdW-DF2 single point on a slab, with a search for lower electronic states, 3 runs (64 to 69 atoms): 20 to 281 s each on 16 vCPUs (AMD EPYC).", "r²SCAN+rVV10 single point on a slab, with a search for lower electronic states, 2 runs (64 to 69 atoms): 118 to 166 s each on 16 vCPUs (AMD EPYC).", "optB88-vdW single point on a slab, with a search for lower electronic states, 2 runs (64 to 69 atoms): 41 to 43 s each on 16 vCPUs (AMD EPYC).", "RPBE single point on a slab, with a search for lower electronic states, 2 runs (64 to 69 atoms): 42 to 45 s each on 16 vCPUs (AMD EPYC).", "rev-vdW-DF2 force constants of an adsorbate by finite differences in the DFT code (69 atoms): 396 s on 16 vCPUs (AMD EPYC)."]}